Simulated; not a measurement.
{"formula": "BaSO4", "space_group": "Pnma", "property": "dielectric response", "method": {"name": "r²SCAN perturbation theory, at 0 K", "program": "dft", "known_error": "In our tests against measurements, in r²SCAN, electronic permittivities of main-group and closed-shell compounds were typically 4% too high (65 crystals), and static ones under 20 were 4% off (85, mostly measured at room temperature)."}, "notes": ["The indices and the reflectance, at normal incidence, hold well below the gap and above the vibrations, and the polarisability is by Clausius and Mossotti's relation. A single permittivity is a mean over directions, and the single index and the reflectance follow from the mean electronic permittivity. The principal indices are listed lowest first, and the birefringence is their spread.", "Tensors have x along a and y in the plane of a and b, and a Born tensor is that of the atom at its site's listed position, with a row for each direction of the field. An element's sites are numbered in the structure's order.", "The listed frequencies are harmonic, at Γ and transverse, with each degenerate set given once. Stability away from Γ wasn't calculated.", "The remaining notes are on the crystal's structure and ground state.", "The gap in r²SCAN is typically 20 to 30% too narrow, by our tests."], "caution": "The crystal's structure or ground state is in some doubt; see the notes after the results.", "values": {"static_permittivity": 11.0, "electronic_permittivity": 2.73, "ionic_permittivity": 8.26, "refractive_index": 1.65, "principal_refractive_indices": [1.647, 1.648, 1.662], "birefringence": 0.015, "reflectance_below_the_gap": 0.06, "electronic_polarisability_Å3_per_formula_unit": 7.61, "static_permittivity_tensor": [[8.45, 0, 0], [0, 16.0, 0], [0, 0, 8.52]], "electronic_permittivity_tensor": [[2.76, 0, 0], [0, 2.71, 0], [0, 0, 2.71]], "born_charges_e": [{"site": "Ba", "mean": 2.78, "tensor": [[2.88, 0, -0.19], [0, 2.68, 0], [-0.13, 0, 2.77]]}, {"site": "S", "mean": 3.49, "tensor": [[3.49, 0, 0.14], [0, 3.56, 0], [-0.03, 0, 3.41]]}, {"site": "O1", "mean": -1.54, "tensor": [[-1.6, 0, 0.55], [0, -1.22, 0], [0.61, 0, -1.8]]}, {"site": "O2", "mean": -1.49, "tensor": [[-2.16, 0, 0.59], [0, -1.05, 0], [0.58, 0, -1.27]]}, {"site": "O3", "mean": -1.61, "tensor": [[-1.31, 0.06, -0.09], [0.05, -1.98, 0.49], [-0.03, 0.47, -1.55]]}], "infrared_active_frequencies_cm-1": [64, 84, 104, 107, 117, 138, 155, 156, 176, 193, 207, 444, 459, 463, 595, 600, 602, 622, 639, 978, 979, 1055, 1093, 1110, 1160, 1224], "permittivity_that_each_adds": [3.71, 0.73, 0.04, 0.78, 0.46, 0.35, 0.46, 0.48, 0.6, 0.03, 0.05, 0.0, 0.0, 0.0, 0.06, 0.05, 0.0, 0.06, 0.0, 0.0, 0.0, 0.15, 0.13, 0.0, 0.12, 0.0], "other_optical_frequencies_cm-1": [49, 50, 66, 66, 73, 82, 88, 95, 122, 128, 132, 143, 145, 145, 151, 153, 154, 171, 177, 181, 186, 191, 442, 443, 452, 452, 462, 595, 608, 608, 609, 614, 623, 638, 981, 983, 1056, 1072, 1077, 1100, 1136, 1144, 1167], "highest_polar_longitudinal_frequency_cm-1": 1236}, "measured": ["The measured refractive index is 1.648, for visible light polarised along a (assessed by Fleischer et al., U.S. Geological Survey Bulletin 1627, 1984). In this crystal's measurements the axes have been renamed where needed, so that they should be the calculated cell's. The papers may name them otherwise.", "The measured refractive index is 1.637, for visible light polarised along b (assessed by Fleischer et al., U.S. Geological Survey Bulletin 1627, 1984). In this crystal's measurements the axes have been renamed where needed, so that they should be the calculated cell's. The papers may name them otherwise.", "The measured refractive index is 1.636, for visible light polarised along c (assessed by Fleischer et al., U.S. Geological Survey Bulletin 1627, 1984). In this crystal's measurements the axes have been renamed where needed, so that they should be the calculated cell's. The papers may name them otherwise.", "An index that is measured with visible or near-infrared light lies above its long-wavelength limit, and the more so the nearer the light is to the gap.", "Measured: highest zone-centre phonon 1167 cm⁻¹ (Raman).", "Measured: highest zone-centre phonon 1166 cm⁻¹ (295 K, Raman spectroscopy).", "Measured: refractive index 1.648 (baryte, at 589.3 nm).", "Measured: refractive index 1.637 (single value).", "Measured: refractive index 1.636 (barite).", "Measured: size of the birefringence 0.012 (barite, at 589 nm, approximate value).", "Measured: size of the birefringence 0.012 (baryte, single crystal, at 589 nm).", "Measured: static permittivity 7.62 (principal axis I).", "Measured: static permittivity 7.7 (barite, single crystal, principal axis 3).", "Measured: static permittivity 12.25 (principal axis II)."], "structure": {"cell": {"a": 8.905, "b": 5.454, "c": 7.177}, "sites": [["Ba", "4c", 0.1845, 0.25, 0.1577], ["S", "4c", 0.0635, 0.25, 0.6906], ["O", "4c", 0.1851, 0.25, 0.5502], ["O", "4c", 0.4135, 0.25, 0.8942], ["O", "8d", 0.0807, 0.0291, 0.8115]], "relaxed_in": "r²SCAN", "starting_structure": "a calculated one from the Materials Project"}, "ground_state": {"method": "r²SCAN", "program": "dft", "energy_above_hull_meV_per_atom": 0, "magnetic_order": "none"}, "notes_on_the_results": {"notes": ["Of the 8.26 that the ions add to the mean permittivity, 3.71 comes from the vibration at 64 cm⁻¹ (kinetic energy 64% O, 25% Ba and 10% S), 0.78 from that at 107 cm⁻¹ (59% Ba and 34% O) and 0.73 from that at 84 cm⁻¹ (57% O and 39% Ba). The polar vibrations' mean frequency, weighted by what each adds and taken over inverse squares, is 83 cm⁻¹.", "The lowest optical vibration's kinetic energy is 79% Ba and 20% O, and the highest one's 55% O and 45% S.", "The structure's symmetry forbids piezoelectricity.", "The remaining notes are on the crystal's structure and ground state.", "The crystal's relaxation began in space group P2_12_12_1 with 24 atoms in the primitive cell, and ended within 0.03 Å of the higher symmetry of space group Pnma.", "Learned potentials relaxed some other structures of this formula and put them higher, and DFT didn't calculate them, so one may still be lower."]}, "run_times": {"this_property": ["r²SCAN DFPT Γ-point phonons, permittivity and Born charges with their ground state (24 atoms, 36 k-points, further k-points of its own for the field's response): 76 s on 16 vCPUs (AMD EPYC)."]}}